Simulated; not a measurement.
{"property": "XPS core-level shifts at a defect", "host": "bixbyite Y₂O₃", "formula": "Y2O3", "space_group": "Ia-3", "defect": "N on a site of O", "symbol": "N_O(-1)", "charge": -1, "series": ["Core-level shifts of the host's atoms around a guest on a site of O in bixbyite Y₂O₃"], "method": "Every value is calculated by DFT, and not measured, in the plane-wave PAW program VASP 6.6.1. The cell has 160 sites, on a lattice from r²SCAN in our DFT code, with one mean-value k-point, a cutoff of 410 eV and the PAW files N, O and Y_sv. The start is the lowest state of this charge in an earlier search of many sites, shapes and spins, in r²SCAN and HSE06. Its relaxation is in the meta-GGA r²SCAN, as a closed shell. That state's bonds, charges and core levels are used to choose at most three atoms, within 5.5 Å of the defect. On that structure, r²SCAN, the screened hybrid HSE06 and the GGA PBEsol give each one's binding energy as the difference of two total energies (ΔSCF), without and with a whole core hole. Its electron leaves the cell, the valence electrons relax, and the atoms and the other core electrons are held. The hole has no spin, and there is no spin–orbit coupling. Such an energy holds a constant of the PAW file, so only its shift is given, from a reference in the same supercell. Our own code aligns each cell with the perfect one by its far atoms' core levels, and takes out the potential of a charged defect's images, as Kumagai and Oba's point charges (Phys. Rev. B 89, 195205) in the crystal's calculated static permittivity. Bader charges are from critic2, with the smooth valence density summed in the whole density's basins, so they can differ from all-electron ones. The warm-ups start from neutral atoms' density, which in a charged cell draws a harmless warning from VASP's mixer (BRMIX).", "definitions": "A positive shift is to a higher binding energy. It's that between two peaks of one sample, with one Fermi level, in the limit of few defects. A defect that moves the Fermi level also moves all the peaks together, which isn't counted. A charged defect's own potential is counted, with no screening by free carriers or by a nearby defect of the other sign. The initial-state part is from the Kohn–Sham core level in the ground state, and the screening part is the rest, which is negative where the electrons screen the hole better than at the reference. The final state is the one that an SCF with a closed shell reached, and there are no satellites, widths or intensities. Few atoms lie beside a dilute defect, so a shift doesn't show that its peak could be seen. A small v is a vacancy.", "lab_check": "This method missed its lab check, whose mark was a mean miss of 25%. On 36 shifts of a host's atom with one or two known bonds changed, r²SCAN's mean miss was 0.63 eV, or 56% of the measured shifts' mean size (59% in HSE06 and 52% in PBEsol). Of the 34 that were measured at 0.3 eV or more, it gave 33 the right sign and 1 almost no shift, but it gave the smaller shift of Si–H in silicon the wrong sign. All are lines of O, C, Si, Ge or As, so no metal's line was checked, and none was measured at a lone defect in a bulk crystal. They are of the same bond at a surface, at an interface or in a film, where its strain, screening and charge differ. Our shift was too large in 13 of the 14 where our defect was charged (mostly O–H), and too small in 15 of the 22 where it was neutral. On 6 shifts between two forms of a guest, mostly in heavily doped or implanted samples, r²SCAN's mean miss was 2.55 eV (89%), with every sign right. Most of that miss is from two shifts in SiO₂ between forms of opposite charge, which it made about 2.5 times too large.", "known_error": "In our tests in r²SCAN, a cell about twice as large moved 35 shifts at 16 charged defects by a mean 0.02 eV (1.5% of their mean size) and at most 0.08, and 12 shifts at 6 neutral ones by a mean 0.04 eV (6%) and at most 0.15, at a deep defect in silicon. A cutoff of 600 eV with harder PAW files for the light elements moved 20 shifts by a mean 0.01 eV (0.7%). Like atoms' core levels in the perfect cells differ by up to 0.04 eV, and mostly by under 0.01, so a shift of under 0.1 eV means little. Searching 61 defects again, with three times the random moves, found a lower state at 7 of their 183 stable charges (4%).", "notes": ["N's own line isn't given, as this defect is the reference for N's other forms in this crystal."], "lines": [{"line": "Y 3d", "atom": "Y3", "which": "the Y whose bonds the defect changes most, or one of several such, which is on or near a site of its own, 2.2 Å from the nearest part of the defect", "neighbours_in_r²SCAN": "1 N at 2.23 Å and 5 O at 2.26 to 2.38 Å", "Bader_charge_in_r²SCAN_e": 2.13, "against": "the line of Y on the same kind of site in the perfect crystal", "shift_eV": {"r²SCAN": -0.91, "HSE06": -0.94, "PBEsol": -0.86}, "shift_from_the_mean_line_of_all_its_sites_eV": {"r²SCAN": -0.93, "HSE06": -0.97, "PBEsol": -0.88}, "agreement_between_methods": "The three methods agree on the sign. They span 0.08 eV, or 9% of their mean size.", "parts_in_r²SCAN_eV": {"initial_state": -0.7, "screening": -0.21}, "alignment_and_images_included_in_r²SCAN_eV": -0.23, "reference_sites_in_r²SCAN": [{"share": 0.25, "neighbours": "6 O at 2.28 Å", "Bader_charge_e": 2.21, "shift_from_the_mean_eV": 0.08}, {"is_this_atom's": true, "share": 0.75, "neighbours": "6 O at 2.25 to 2.33 Å", "Bader_charge_e": 2.2, "shift_from_the_mean_eV": -0.03}]}, {"line": "O 1s", "atom": "O9", "which": "of the O at and around the defect, the one with the largest initial-state shift, which is on or near a site of its own, 3.0 Å from the nearest part of the defect", "neighbours_in_r²SCAN": "4 Y at 2.22 to 2.36 Å", "Bader_charge_in_r²SCAN_e": -1.47, "against": "the line of O in the perfect crystal", "shift_eV": {"r²SCAN": -0.39, "HSE06": -0.41, "PBEsol": -0.37}, "agreement_between_methods": "The three methods agree on the sign. They span 0.04 eV, or 10% of their mean size.", "parts_in_r²SCAN_eV": {"initial_state": -0.36, "screening": -0.03}, "alignment_and_images_included_in_r²SCAN_eV": -0.23, "reference_sites_in_r²SCAN": [{"neighbours": "4 Y at 2.25 to 2.33 Å", "Bader_charge_e": -1.47}]}], "structure_in_r²SCAN": {"shape": "One N lies on a 4-fold site of O, with 4 Y at 2.21 to 2.29 Å.", "largest_force_eV_per_Å": 0.02, "triplet_above_the_closed_shell_at_this_structure_and_k_point_eV": 3.95, "nearest_and_most_shifted_atoms": {"columns": "atom, x, y and z (Å from the defect's middle), Bader charge (e), and initial-state shift (eV; O 1s and Y 3d) from its own site in the perfect crystal, or for one of the defect's own atoms from its reference", "rows": ["N1 0.000 0.000 0.000 -1.88 –", "Y2 1.122 1.599 -1.025 +2.14 -0.67", "Y3 0.797 -1.353 1.578 +2.13 -0.70", "Y4 -1.466 -1.340 -1.017 +2.15 -0.67", "Y5 -1.466 1.248 1.236 +2.15 -0.59", "O6 -0.482 0.126 2.929 -1.46 -0.36", "O7 -0.468 -2.920 0.335 -1.47 -0.35", "O8 -2.927 -0.332 0.444 -1.47 -0.35", "O9 -0.131 2.951 0.442 -1.47 -0.36", "O10 2.346 0.022 -2.129 -1.47 -0.36", "O11 2.433 -2.435 0.446 -1.47 -0.30", "O12 -0.473 2.461 -2.443 -1.47 -0.30", "O13 -0.125 -2.436 -2.556 -1.47 -0.31", "O14 -2.574 0.124 -2.438 -1.47 -0.30", "O15 2.422 -0.323 2.785 -1.47 -0.29", "O16 2.767 2.459 0.341 -1.47 -0.29"]}, "primitive_cell_Å": ["5.3045 5.3045 5.3045", "5.3045 -5.3045 -5.3045", "-5.3045 5.3045 -5.3045"], "supercell_matrix": [[-1, 1, 0], [0, -1, 1], [1, 2, 1]], "nearest_image_Å": 15}, "run_times": ["r²SCAN relaxation in VASP, with core levels and a triplet's single point (160 atoms): 1,226 s on 16 vCPUs (Intel Xeon).", "r²SCAN relaxation of the perfect cell in VASP, with core levels and Bader charges (160 atoms): 566 s on 16 vCPUs (AMD EPYC).", "r²SCAN single point in VASP, and its Bader charges in critic2, 2 runs (160 atoms): 364 to 779 s each on 16 vCPUs (AMD EPYC, Intel Xeon).", "r²SCAN single points without a core hole and with each, in VASP, from a semilocal warm-up, 3 runs (160 atoms): 897 to 3,636 s each on 16 vCPUs (AMD EPYC).", "HSE06 single point without a core hole, in VASP, from a semilocal warm-up, 2 runs (160 atoms): 3,844 to 4,526 s each on 16 vCPUs (AMD EPYC).", "HSE06 single point with a core hole, in VASP, from a semilocal warm-up, 5 runs (160 atoms): 2,977 to 4,084 s each on 16 vCPUs (AMD EPYC, Intel Xeon).", "PBEsol single points without a core hole and with each, in VASP, from a semilocal warm-up, 3 runs (160 atoms): 494 to 1,552 s each on 16 vCPUs (AMD EPYC).", "PBEsol single point without a core hole, in VASP, from a semilocal warm-up (160 atoms): 256 s on 16 vCPUs (AMD EPYC)."]}